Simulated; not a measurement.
{"subject": "A step of wet etching: the Si–H bond of SiH(SiH₃)₂–H, attacked in water by HCl, with 3 further water molecules", "context": "The cluster is a free molecule that stands for one site of silicon, with no lattice to hold it. The etchant is met in hydrochloric acid and the SC-2 clean. Clusters and etchants are crossed systematically, so this needn't be a workable etch, and one step's rate isn't a film's etch rate.", "cluster_smiles": "[SiH3][SiH:1]([SiH3])[H:2]", "etchant_smiles": "[ClH:3]", "numbered_atoms": "1 is the centre, 2 leaves it, and 3 or an atom like it attacks. Protons on N, O, S and halogens are free to move, so the names are of the starting forms.", "total_charge": 0, "method": {"search": "A learned potential (OrbMol-v2), with a correction for the solvent that we fitted to DFT, searched at random for the complexes, intermediates and saddles, with protons passing directly or by way of the other molecules. It kept only paths on which the named etchant breaks the named bond, though a water may bind the centre too, and which leave the cluster's other bonds whole. So an attack by another of the molecules, on another bond or on a capping group may be faster. Most of that search ran on a quicker network that we taught to copy the potential, which then refined the lowest. All structures are closed shells, so no path by way of radicals, or of the solid's own electrons and holes, was searched.", "structures_and_vibrations": "B3LYP-D4 in PySCF, in a C-PCM continuum of water with SMD's radii (but at least 2 Å for metals), then converged the lowest candidates, followed each saddle downhill to both its ends by relaxations in short steps, and gave the vibrations, by differences of its forces. Its basis is def2-SVP on H to F, and def2-TZVP on heavier atoms without the main groups' f functions, with diffuse functions on N, chalcogens and halogens. Every structure, vibration and energy here is from DFT or beyond. ", "energies": "Final energies are single points by PySCF, in the def2-TZVPD basis with density fitting, in SMD's continuum of water at 25 °C, with SMD18's radii for Br and I and at least 2 Å for each metal. Elements past Kr have def2's scalar-relativistic core potentials, and there is no other relativity, no spin–orbit coupling and no counterpoise correction. The second continuum is C-PCM, with 1.2 times the van der Waals radii (1.32 Å for H, and at least 2.4 Å for metals) and no surface tensions. The values in a vacuum are on the same structures. There most ions with two or more negative charges don't bind their last electrons, which only the basis holds in. CCSD(T) is a composite estimate of its basis limit in a vacuum, with ωB97M-V's solvation energy added: Hartree–Fock in quadruple zeta, MP2's correlation extrapolated from triple and quadruple zeta (both by PySCF), and Psi4's DLPNO-CCSD(T) less its local MP2 in triple zeta, with its normal cut-offs, but for a tight one on pairs and looser ones on triples. The bases are jun-cc-pV(n+d)Z for H, B to F and Al to Cl, cc-pwCVnZ for the d block, and aug-cc-pwCVnZ less its highest diffuse shell for the heavier p block, with core potentials from Cu on. The d block's outer cores and the heavier p block's d shells are correlated, and other cores are frozen. On 14 small reactions of ours, the local approximation was 0.014 eV (0.6% of their mean size) from canonical CCSD(T) on average, and at most 0.04 eV (3%), and bound every complex a little too weakly.", "charges_and_bond_orders": "Charges, Wiberg's bond orders (both in intrinsic atomic orbitals) and frontier levels are ωB97M-V's in SMD. Atoms are numbered by their lines in that point's own structure, and angles are in degrees.", "free_energies": "A free energy adds to each method's energy the zero-point and thermal terms of a rigid rotor and harmonic oscillator, with Grimme's free-rotor entropy for soft modes, at 1 mol/L. Each state is the lowest arrangement that was found for it, with no symmetry number or entropy of conformers, so values are for one bond. Changes of conformer and of hydrogen bonds, the moves of protons away from an intermediate's centre or within the reactants' and products' complexes, and a metal's uptake of water are all taken to be fast.", "barriers_and_rates": "The barrier is the largest rise in free energy along the path, from the separate reactants, their complex, or any intermediate that is reached before that rise's top. B3LYP-D4, with estimated thermal terms, judges which minima off the path are so reached. But where such a minimum seemed deep enough to raise the barrier, and its way in lay within about 30 kJ/mol of that top, ωB97M-V at 25 °C settles it for all methods. Every method's barrier is along the path that is lowest by ωB97M-V, which needn't be its own lowest. Rates are Eyring's, with no tunnelling or recrossing. The continuum is that of pure water at 25 °C at every temperature, which is a rough stand-in for a hot or concentrated bath, and its own entropy is counted in the energy. Bringing molecules together costs a gas's entropy here, so a barrier from the separate reactants probably grows too fast with temperature, by roughly 15 kJ/mol in 100 K, and these rates give no reliable activation energy."}, "known_errors": "These calculations missed their check against measurements, in every method. On 31 measured rates of molecules in water, ωB97M-V's barriers are 13 kJ/mol (17%) off on average, which is over a hundredfold in rate. It orders 49 of 53 clearly different pairs of molecules' rates rightly, but its differences are about as far off as the measured ones are large. Against 19 etch rates of Si, Ge and their compounds, each taken as one site's barrier, it's 27 kJ/mol (30%) off, and orders only 16 of 21 clear pairs rightly, so it doesn't predict selectivities. Its 22 activation energies are 30 kJ/mol (51%) too low on average. No molecule tested an oxidation, fluoride's attack on Si, or any bond of Si or Ge but Si–O, and nothing tested HfO₂, ZrO₂, a low-k film or any III–V compound but AlN. For Si–Si and Si–H bonds, ωB97M-V's barriers are 4 kJ/mol (5%) off on average against five etch rates of silicon, in baths with no oxidant. In our own tests, three new searches in place of the one, with an earlier and less thorough way of following them up, moved 102 barriers by 4 kJ/mol (6%) on average, 13 of them by over 10, and by at most 26. Converging and vibrating the structures again in a triple-zeta basis on every atom moved 21 smaller cases' barriers by 1.2 kJ/mol (1.4%) on average, and by at most 4. The forces leave out the grid's response. Adding it, on a finer grid, moved 34 structures' free energies by 0.3 kJ/mol on average (0.4% of a typical barrier), and by at most 3.", "separate_reactants": {"about": "The zero of every level is the cluster alone at 1 mol/L, and the etchant together with its waters at 1 mol/L, each in the continuum. That leaves out the coming together of Cl⁻ and H₃O⁺ from a dilute bath, whose free energy is +22 kJ/mol by ωB97M-V at 1 mol/L, from three waters round each.", "cluster": {"centre": "Si2", "centre's_charge": 0.2, "centre's_neighbours": [{"atoms": "Si2–H7", "group": "H, which leaves", "length_ang": 1.489, "bond_order": 0.96, "charge": -0.11}, {"atoms": "Si2–Si1", "group": "SiH₃", "length_ang": 2.347, "bond_order": 1.01, "charge": 0.4, "angle_from_the_leaving_atom": 110}, {"atoms": "Si2–Si3", "group": "SiH₃", "length_ang": 2.348, "bond_order": 1.01, "charge": 0.4, "angle_from_the_leaving_atom": 110}, {"atoms": "Si2–H8", "group": "H", "length_ang": 1.489, "bond_order": 0.96, "charge": -0.11, "angle_from_the_leaving_atom": 108}], "highest_filled_eV": -9.796, "lowest_empty_eV": 1.121}, "etchant_with_its_waters": {"molecules": "Cl⁻ + H₃O⁺ + 2 H₂O", "highest_filled_eV": -9.665}}, "mechanism": "direct: no adduct of the new group was found to lie on the path", "lowest_path_found": [{"point": "the reactants' complex", "molecules": "Si₃H₈ + Cl⁻ + H₃O⁺ + 2 H₂O", "free_energy_at_25_C_kJ_per_mol": {"ωB97M-V": 29.6, "PBE0-D3(BJ)": 28.9, "r²SCAN-D4": 30.1, "LC-ωPBE-D3(BJ)": 28.2, "CCSD(T)": 32.2, "ωB97M-V in C-PCM": 36.6}, "energy_without_thermal_terms_by_ωB97M-V_kJ_per_mol": -19.7, "centre": "Si2", "centre's_charge": 0.2, "centre's_neighbours": [{"atoms": "Si2–H4", "group": "H, which leaves", "length_ang": 1.484, "bond_order": 0.96, "charge": -0.11}, {"atoms": "Si2–Si1", "group": "SiH₃", "length_ang": 2.347, "bond_order": 1.01, "charge": 0.4, "angle_from_the_leaving_atom": 111}, {"atoms": "Si2–Si3", "group": "SiH₃", "length_ang": 2.348, "bond_order": 1.01, "charge": 0.39, "angle_from_the_leaving_atom": 110}, {"atoms": "Si2–H12", "group": "H", "length_ang": 1.49, "bond_order": 0.96, "charge": -0.11, "angle_from_the_leaving_atom": 108}]}, {"point": "saddle 1", "what": "Between the two ends of its descents, Si2–Cl5 forms, Si2–H4 breaks, H19 moves from O7 to H4 and H22 moves from O8 to O7.", "unstable_mode_per_cm": "721i", "that_mode_mostly_changes": ["O7–H19", "H4–H19"], "free_energy_at_25_C_kJ_per_mol": {"ωB97M-V": 106.0, "PBE0-D3(BJ)": 101.0, "r²SCAN-D4": 97.8, "LC-ωPBE-D3(BJ)": 105.3, "CCSD(T)": 112.2, "ωB97M-V in C-PCM": 107.8}, "energy_without_thermal_terms_by_ωB97M-V_kJ_per_mol": 63.7, "centre": "Si2", "centre's_charge": 0.31, "centre's_neighbours": [{"atoms": "Si2–H4", "group": "H, which leaves", "length_ang": 1.72, "bond_order": 0.39, "charge": -0.2}, {"atoms": "Si2–Si1", "group": "SiH₃", "length_ang": 2.34, "bond_order": 0.98, "charge": 0.43, "angle_from_the_leaving_atom": 90}, {"atoms": "Si2–Si3", "group": "SiH₃", "length_ang": 2.341, "bond_order": 0.99, "charge": 0.41, "angle_from_the_leaving_atom": 93}, {"atoms": "Si2–Cl5", "group": "Cl", "length_ang": 2.445, "bond_order": 0.4, "charge": -0.59, "hydrogen_bonds_accepted": 1, "angle_from_the_leaving_atom": 178}, {"atoms": "Si2–H12", "group": "H", "length_ang": 1.476, "bond_order": 0.94, "charge": -0.11, "angle_from_the_leaving_atom": 90}], "other_changing_bonds": [{"atoms": "H4–H19", "length_ang": 0.975, "bond_order": 0.41}, {"atoms": "O7–H19", "length_ang": 1.288, "bond_order": 0.37}]}, {"point": "the products' complex", "molecules": "Si₃H₉OCl + H₂ + 2 H₂O", "free_energy_at_25_C_kJ_per_mol": {"ωB97M-V": -18.2, "PBE0-D3(BJ)": -3.4, "r²SCAN-D4": -4.6, "LC-ωPBE-D3(BJ)": -14.2, "CCSD(T)": -17.0, "ωB97M-V in C-PCM": -20.8}, "energy_without_thermal_terms_by_ωB97M-V_kJ_per_mol": -42.3, "centre": "Si2", "centre's_charge": 0.52, "centre's_neighbours": [{"atoms": "Si2–H4", "group": "H₂, which leaves", "length_ang": 4.661, "bond_order": 0, "charge": 0.01}, {"atoms": "Si2–Si1", "group": "SiH₃", "length_ang": 2.34, "bond_order": 0.98, "charge": 0.38}, {"atoms": "Si2–Si3", "group": "SiH₃", "length_ang": 2.338, "bond_order": 0.98, "charge": 0.4}, {"atoms": "Si2–Cl5", "group": "Cl", "length_ang": 2.457, "bond_order": 0.42, "charge": -0.63, "hydrogen_bonds_accepted": 0}, {"atoms": "Si2–O6", "group": "OH₂", "length_ang": 1.935, "bond_order": 0.39, "charge": -0.73, "hydrogen_bonds_accepted": 0}, {"atoms": "Si2–H12", "group": "H", "length_ang": 1.475, "bond_order": 0.93, "charge": -0.12}], "imaginary_modes_counted_as_real_per_cm": ["67i", "5i"]}], "barrier": {"at_25_C_kJ_per_mol": {"ωB97M-V": 106.0, "PBE0-D3(BJ)": 101.0, "r²SCAN-D4": 97.8, "LC-ωPBE-D3(BJ)": 105.3, "CCSD(T)": 112.2, "ωB97M-V in C-PCM": 107.8}, "range_over_the_methods_kJ_per_mol": 14.4, "that_range_as_percent_of_ωB97M-V's_barrier": 14, "by_ωB97M-V_it_runs": "from the separate reactants to saddle 1", "its_parts_by_ωB97M-V_kJ_per_mol": {"energy_in_a_vacuum": 18.6, "the_continuum": 45.1, "zero_point_energy": -3.3, "thermal_enthalpy": 4.3, "minus_T_times_entropy": 41.4}, "the_same_rise_by_the_structures'_B3LYP-D4_kJ_per_mol": 112.4}, "rates": [{"celsius": 25, "barrier_by_ωB97M-V_kJ_per_mol": 106.0, "log10_of_the_rate_per_second_with_1_mol_per_L_of_etchant_with_its_parts_together": {"ωB97M-V": -5.8, "PBE0-D3(BJ)": -4.9, "r²SCAN-D4": -4.3, "LC-ωPBE-D3(BJ)": -5.7, "CCSD(T)": -6.9, "ωB97M-V in C-PCM": -6.1}}, {"celsius": 80, "barrier_by_ωB97M-V_kJ_per_mol": 114.2, "log10_of_the_rate_per_second_with_1_mol_per_L_of_etchant_with_its_parts_together": {"ωB97M-V": -4.0, "PBE0-D3(BJ)": -3.3, "r²SCAN-D4": -2.8, "LC-ωPBE-D3(BJ)": -3.9, "CCSD(T)": -4.9, "ωB97M-V in C-PCM": -4.3}}], "net_reaction": {"about": "That bond's reaction with the neutral reagent, between separate molecules in the continuum with no explicit water, each at 1 mol/L but for water, which is pure. Against eight measured equilibria, ωB97M-V's net reactions are 28 kJ/mol (109%) too favourable for the four in which HF replaces a borate's OH, and 6 (47%) off on average for the rest.", "smiles": "Cl + [SiH3][SiH2][SiH3] >> [H][H] + [SiH3][SiH]([SiH3])Cl", "free_energy_at_25_C_kJ_per_mol": {"ωB97M-V": -57.9, "PBE0-D3(BJ)": -56.0, "r²SCAN-D4": -60.9, "LC-ωPBE-D3(BJ)": -55.1, "CCSD(T)": -57.4, "ωB97M-V in C-PCM": -59.0}, "energy_without_thermal_terms_by_ωB97M-V_kJ_per_mol": -59.4}, "starts_in_the_search": 11698, "series": ["Si–H, with H or SiH₃ on the centre, in which what changes is the number of SiH₃ groups on the centre", "MH–H with two M′H₃ groups, in which what changes is the elements M and M′", "SiH(SiH₃)₂–H with each etchant"], "structures_ang": {"the separate cluster": ["Si 0.111 -1.782 0.814", "Si -0.860 0.305 0.353", "Si 0.521 1.559 -1.073", "H 0.327 -2.533 -0.451", "H 1.427 -1.596 1.481", "H -0.759 -2.597 1.703", "H -2.189 0.105 -0.289", "H -1.071 1.049 1.626", "H -0.070 2.893 -1.359", "H 0.709 0.839 -2.360", "H 1.854 1.757 -0.445"], "the reactants' complex": ["Si 1.078 0.459 2.592", "Si 1.286 1.307 0.414", "Si 2.474 -0.204 -0.936", "H -0.047 1.585 -0.177", "Cl -2.816 -0.029 1.579", "O -2.624 1.065 -1.285", "O -1.037 -2.017 0.072", "O -1.021 -0.703 -2.054", "H 0.197 1.306 3.437", "H 2.427 0.420 3.221", "H 0.544 -0.927 2.569", "H 2.038 2.593 0.465", "H 1.892 -1.567 -0.833", "H 2.457 0.211 -2.364", "H 3.890 -0.269 -0.485", "H -2.733 0.802 -0.329", "H -1.694 0.072 -1.808", "H -2.193 1.935 -1.262", "H -1.573 -1.416 0.661", "H -0.163 -2.084 0.490", "H -0.974 -1.310 -1.189", "H -1.406 -1.228 -2.778"], "saddle 1": ["Si 3.400 0.055 0.046", "Si 1.066 -0.118 0.065", "Si -0.158 0.270 -1.893", "H 0.956 1.526 0.559", "Cl 1.224 -2.473 -0.572", "O -1.777 -2.406 0.710", "O -1.056 2.099 1.421", "O -2.733 0.171 0.890", "H 3.980 -0.878 1.047", "H 3.902 -0.320 -1.301", "H 3.864 1.433 0.357", "H 0.389 -0.532 1.309", "H -1.325 -0.643 -1.980", "H -0.646 1.673 -1.979", "H 0.732 0.014 -3.056", "H -0.899 -2.523 0.292", "H -2.355 -0.740 0.801", "H -2.379 -2.945 0.173", "H 0.083 1.755 0.928", "H -1.342 2.883 0.920", "H -3.200 0.335 0.056", "H -1.724 1.361 1.209"], "the products' complex": ["Si -1.342 -1.074 1.299", "Si 0.919 -0.579 0.956", "Si 1.694 1.614 1.187", "H -2.348 2.662 0.217", "Cl 1.152 -0.742 3.396", "O 0.851 -0.513 -0.977", "O 0.230 -2.853 -2.005", "O -0.680 1.363 -1.997", "H -1.953 -0.077 2.214", "H -1.487 -2.423 1.909", "H -2.120 -1.065 0.027", "H 1.878 -1.695 0.847", "H 0.784 2.372 2.083", "H 1.767 2.340 -0.113", "H 3.055 1.613 1.784", "H -1.802 2.337 0.638", "H -0.154 2.069 -2.407", "H 0.273 0.202 -1.390", "H 0.617 -1.387 -1.421", "H -0.733 -2.962 -2.068", "H -1.157 1.801 -1.272", "H 0.557 -3.001 -2.907"]}, "run_times": ["search by a learned potential (OrbMol-v2) plus a model of solvation, 4 runs (11 to 22 atoms): 46 to 1,064 s each on 16 vCPUs (AMD EPYC, Intel Xeon).", "convergence of saddles, with the descents to their ends, by B3LYP-D4 in C-PCM water, in PySCF (22 atoms): 478 s on 8 vCPUs (AMD EPYC).", "relaxation of the lowest candidates by B3LYP-D4 in C-PCM water, in PySCF, 2 runs (22 atoms): 322 to 459 s each on 8 vCPUs (AMD EPYC).", "vibrations by B3LYP-D4 in C-PCM water, in PySCF, 3 runs (22 atoms): 327 to 478 s each on 16 vCPUs (AMD EPYC).", "relaxation of the lowest candidates by B3LYP-D4 in C-PCM water, in PySCF, 5 runs (2 to 11 atoms): 12 to 324 s each on 4 vCPUs (AMD EPYC, Intel Xeon).", "vibrations by B3LYP-D4 in C-PCM water, in PySCF, 5 runs (2 to 11 atoms): 4 to 206 s each on 4 vCPUs (AMD EPYC).", "search by a learned potential (OrbMol-v2) plus a model of solvation, 2 runs (2 atoms): 9 to 13 s each on 4 vCPUs (AMD EPYC).", "def2-TZVPD single points in PySCF, in four functionals in SMD water, and in ωB97M-V also in C-PCM and a vacuum, 8 runs (2 to 22 atoms): 5 to 415 s each on 4 vCPUs (AMD EPYC)."]}